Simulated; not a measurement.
{"formula": "Li3CeBi2", "space_group": "P-3m1", "property": "Bader charges", "method": {"name": "r²SCAN, with Bader's analysis of the density", "program": "our DFT code", "known_error": "In our tests on over 100 crystals, our DFT code's and VASP's mean charges of an element differed by 0.01 e in the median, and by about 0.3 e at most, in perchlorates, where our DFT code's match a calculation with all the electrons."}, "notes": ["A Bader charge is not an oxidation state: in a salt it's usually smaller, and in an alloy it also counts how the atoms share the space.", "Our own script averages the atoms' charges, and gives any maximum of the density on a bond between two like atoms of a non-metal or metalloid to those atoms.", "The values leave out spin–orbit coupling.", "The remaining notes are on the crystal's structure and ground state.", "r²SCAN leaves the 4f electron of trivalent Ce at the Fermi level, which can make an insulator a metal. A partly filled 4f shell has several states in r²SCAN, and a calculation can end in one that is up to 0.1 eV per atom above the lowest.", "The ground state's two gaps alone don't show whether spin–orbit coupling has inverted the bands.", "In our tests on intermetallic compounds and pnictides of trivalent Ce, HSE06 narrowed the gap in over a third, and widened it in most others. So the gap in r²SCAN can be too wide as well as too narrow.", "With spin–orbit coupling a gap in r²SCAN is usually too narrow, unless the bands are inverted, so it needn't be nearer the real one than the gap without.", "r²SCAN can choose the wrong magnetic order, or give one to a crystal that really has none."], "structure": {"cell": {"a": 4.716, "c": 7.541}, "sites": [["Li", "1a", 0, 0, 0], ["Li", "2d", "1/3", "2/3", 0.1429], ["Ce", "1b", 0, 0, 0.5], ["Bi", "2d", "1/3", "2/3", 0.754]], "relaxed_in": "r²SCAN", "starting_structure": "a measured one from the Crystallography Open Database"}, "values": {"mean_charges_e": {"Li": 0.86, "Ce": 1.52, "Bi": -2.05}, "mean_basin_volumes_Å3": {"Li": 4.1, "Ce": 24.6, "Bi": 54.2}}, "ground_state": {"method": "r²SCAN", "program": "our DFT code", "energy_above_hull_meV_per_atom": 0, "magnetic_order": "antiferromagnetic"}, "run_times": {"this_property": ["Our DFT code, r²SCAN single point with Bader charges (12 atoms, 160 k-points, spin-polarised): 33 s on 16 vCPUs (AMD EPYC)."]}}